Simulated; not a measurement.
{"formula": "Ce2Ni3OsSi4", "space_group": "P-4m2", "property": "band gap", "method": {"name": "HSE06, without phonons or spin–orbit coupling", "program": "dft", "known_error": "In our tests HSE06 closed several narrow gaps, of up to 0.3 eV, and an optical one of 0.75 eV. A zero can also be false where the real crystal has a lower symmetry."}, "notes": ["The remaining notes are on the crystal's structure and ground state.", "r²SCAN leaves the 4f electron of trivalent Ce at the Fermi level, which can make an insulator a metal. A partly filled 4f shell has several states in r²SCAN, and a calculation can end in one that is up to 0.1 eV per atom above the lowest.", "r²SCAN can give a metal moments that are too large, or that the real one lacks, and can choose the wrong order."], "caution": "Some of these results are doubtful; see the notes after them.", "values": {"band_gap_eV": 0.0, "sizes_of_the_largest_moments_within_atomic_spheres_μB": {"Ce": 0.94}}, "structure": {"cell": {"a": 4.02, "c": 9.672}, "sites": [["Ce", "2g", 0, 0.5, 0.257], ["Ni", "1a", 0, 0, 0], ["Ni", "2g", 0, 0.5, 0.6211], ["Os", "1b", 0.5, 0.5, 0], ["Si", "1c", 0.5, 0.5, 0.5], ["Si", "1d", 0, 0, 0.5], ["Si", "2g", 0, 0.5, 0.8667]], "relaxed_in": "r²SCAN", "starting_structure": "a calculated one from the Alexandria database"}, "ground_state": {"method": "r²SCAN", "program": "dft", "energy_above_hull_meV_per_atom": 0, "band_gap_eV": 0.0, "band_gap_with_spin_orbit_eV": 0.0, "magnetic_order": "antiferromagnetic"}, "notes_on_the_results": {"notes": ["The moments change markedly in HSE06: one on Ce is 0.94 μB and has turned over, against 0.59 μB in r²SCAN.", "HSE06's run for the gap ends with other moments than the ground state's: the net moment per formula unit goes from 0.00 to 2.07 μB."]}, "run_times": {"this_property": ["HSE06 single point with band energies, 2 runs (40 atoms, 18 k-points, bands at 9 k-points, spin-polarised): 32 to 51 min each on 32 vCPUs (Intel Xeon).", "PBEsol+U single point, 2 runs (40 atoms, 4 k-points, spin-polarised): 1.8 to 3.2 min each on 4 vCPUs (Intel Xeon).", "PBEsol+U search for the lowest filling of the orbitals (40 atoms, 4 k-points, spin-polarised, light settings): 6.6 min on 16 vCPUs (Intel Xeon).", "Together these used 46 vCPU-hours."]}}